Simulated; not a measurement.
{"step": "Ta((CH3)3CNH)(NH)* → Ta((CH3)3CNH)N* + H*", "face": "ε-TaN(10-11)", "about": "Part of a network of reactions for the thermal atomic layer deposition of TaN on itself. The slab was cut from the crystal at rev-vdW-DF2's lattice (a = 5.210, c = 2.913 Å), and is 9.2 Å thick, with its lowest 58% of atoms held and N outermost. In rev-vdW-DF2 it had the lowest surface energy of 12 endings with the film's own formula, of 4 low-index faces that aren't polar, each in its smallest cell. In rev-vdW-DF2's tests of this slab with Cl, CO and an adatom, a finer k-mesh than the energies' moved an energy of adsorption by up to 0.02 eV (0.7%), a wider cell (where the site was the same) by 0.006 eV (0.3%), and more held layers by 0.03 eV (1.1%), where the percentages are of those energies' mean size. Vibrations are taken on a rigid slab, so by the reduced mass the stretch of a bond to one of its N, other than H's, can be a quarter or more too low. The film is taken to be this form of the crystal, though it may grow in another, or be amorphous.", "method": "Plane-wave PAW DFT in our DFT code. rev-vdW-DF2 made the structures and vibrations, from starts that learned potentials proposed, and r²SCAN+rVV10, optB88-vdW and RPBE are single points on those structures. optB88-vdW is close kin to rev-vdW-DF2, so their agreement shows little, and RPBE has no dispersion, so it binds large fragments too weakly. A star marks what is adsorbed. Each fragment is alone in its cell on a clean face, where a film that grows is crowded and rough. Energies are electronic, with no zero-point energy unless they say so. The slab is Ta48N48, with its lowest 56 atoms held, in a cell of 1.12 nm² by 27.5 Å, with a dipole correction. Its k-mesh is 2×2 shifted for structures and 3×3 shifted for energies, which are extrapolated from a Gaussian smearing of 0.2 eV. Each energy had a search for lower electronic states. rev-vdW-DF2's also tested for a magnet, and the other methods have spin only where it found one. Wavenumbers are with the slab held still, so by the reduced mass the stretch of a bond to one of its atoms is too low, by up to about half where that atom is much the lighter. Reactants and products are each at their lowest found, and apart, from runs that aren't among those timed here. Atoms count as bonded within 1.22 times the sum of their covalent radii plus 0.1 Å, and hollows of different stacking aren't told apart.", "search": "The learned potential PET-MAD began 18 scans and 40 guesses with the bonds half made, and refined the lowest, which it also tried at 24 other places. Another learned potential climbed from 32 copies of the lowest tops. DFT tried 4 of the lowest paths, and a lower one may exist. Moves between sites and conformers are taken to be faster than the step. One calculator jumped between all these structures, which is the likely cause of any warning on its trajectory's energy.", "known_errors": ["Against 15 barriers of small molecules on Ru, Rh, Ir and NiAl, derived from measurements (three are those of functionals that match molecular beams, one of them RPBE), the mean absolute error was 0.41 eV (46% of the mean size) in rev-vdW-DF2, 0.50 (55%) in r²SCAN+rVV10, 0.35 (39%) in optB88-vdW and 0.16 (18%) in RPBE. On average rev-vdW-DF2 put the 7 from the gas 0.56 eV (77%) too low, the 5 splittings on the surface 0.29 eV (31%) too low and the 3 recombinations 0.28 eV (22%) too high. In rev-vdW-DF2, 29 differences between them of over 0.2 eV (0.87 on average) were 58% off, and 86% had the right sign. So rev-vdW-DF2 missed our pass mark (0.2 eV and 25%, with differences under 50% off and 85% right in sign). RPBE met it. Trends between faces are barely tested. No measured case had a halogen, a precursor or a large ligand, or was on Mo or a silicide.", "In all 26 whole reactions that were checked against tabulated enthalpies (of metal halides, carbonyls and RuO₄), all four methods put the way from the gaseous precursor to the film too far uphill, by a mean 1.6 to 1.9 eV a molecule (47% to 57% of the mean size). Their spread doesn't show this error, and how it's shared among the steps is unknown.", "A random 162 steps were searched again on PET-MAD alone, about three times as hard and from another seed. In rev-vdW-DF2 its top was over 0.1 eV lower (about 14% of a typical barrier) in 24, and that much higher in 11. Only 10 of the lower ones were converged saddles that lead to the products, and those were at most 0.5 eV lower.", "As a test of the program alone, VASP made r²SCAN+rVV10 single points on the same structures for 1099 steps of smaller fragments without spin. Its barriers differed from our DFT code's by a mean 0.004 eV (0.6% of their mean size), and by at most 0.03."], "outcome": "The top is a saddle that was converged on DFT's forces, with a negative curvature along its mode. DFT relaxations from its two sides gave the structures before and after it. Those could stop at 0.05 eV/Å, so either may be a shelf and no true minimum.", "top_above_the_reactants_eV": {"rev-vdW-DF2": 0.73, "r²SCAN+rVV10": 0.77, "optB88-vdW": 0.87, "RPBE": 0.54, "range": "0.33 eV, 45% of their mean size (0.14 eV without RPBE)"}, "reaction_energy_eV": {"rev-vdW-DF2": -0.81, "r²SCAN+rVV10": -0.82, "optB88-vdW": -0.69, "RPBE": -0.52, "range": "0.30 eV, 42% of their mean size (0.13 eV without RPBE)", "signs": "agree"}, "rates": {"about": "By transition-state theory, at kT/h over the highest in free energy of the top and the two sides, with no tunnelling, diffusion or count of equivalent paths. Where two fragments meet, a constant is per site, and is to be multiplied by both coverages. The adsorbate's atoms vibrate harmonically on a rigid slab, with imaginary modes and those under 50 cm⁻¹ raised to that, which understates the entropy of what is loosely bound.", "°C": [200, 300, 400], "forward": {"rev-vdW-DF2_zero_point_change_to_the_top_eV": -0.14, "rev-vdW-DF2_prefactor_over_the_top_at_300_°C_per_s": "1.1e+13", "log10_rate_constant_per_s": {"rev-vdW-DF2": [6.6, 7.8, 8.6], "r²SCAN+rVV10": [6.3, 7.5, 8.4], "optB88-vdW": [5.2, 6.6, 7.6], "RPBE": [8.7, 9.5, 10.1], "range": [3.5, 2.9, 2.5], "range_without_RPBE": [1.4, 1.2, 1.0]}}, "backward": {"rev-vdW-DF2_zero_point_change_to_the_top_eV": -0.04, "rev-vdW-DF2_prefactor_over_the_top_at_300_°C_per_s": "6.8e+13", "log10_rate_constant_per_s": {"rev-vdW-DF2": [-2.2, 0.6, 2.7], "r²SCAN+rVV10": [-2.7, 0.2, 2.3], "optB88-vdW": [-2.4, 0.5, 2.6], "RPBE": [3.0, 4.9, 6.3], "range": [5.7, 4.7, 4.0], "range_without_RPBE": [0.5, 0.4, 0.4]}}}, "in_rev-vdW-DF2": {"apart": {"Ta((CH3)3CNH)(NH)*": "Ta to 1 N and 4 Ta; N to 1 Ta (×2)", "Ta((CH3)3CNH)N*": "Ta to 2 N and 4 Ta; N to 1 Ta; N to 2 Ta", "H*": "H to 2 Ta"}, "along_the_path": {"before": {"eV_against_the_top_on_the_structures_mesh": -0.44, "parting_N17–H18_Å": 1.02, "bonded": "Ta to 2 N and 4 Ta; N to 2 Ta"}, "top": {"eV_against_the_top_on_the_structures_mesh": 0.0, "parting_N17–H18_Å": 1.3, "bonded": "Ta to 2 N and 4 Ta; N to 2 Ta; H to 1 Ta"}, "after": {"eV_against_the_top_on_the_structures_mesh": -1.07, "parting_N17–H18_Å": 2.36, "bonded": "Ta to 2 N and 4 Ta; N to 2 Ta; H to 2 Ta"}}, "at_the_top": {"bonds_to_the_slab_Å": {"Ta1–N(s)": [2.01, 2.06], "Ta1–Ta(s)": [2.87, 2.98, 3.03, 3.49], "N17–Ta(s)": [2.25, 2.31], "H18–Ta(s)": [1.98]}, "own_bonds_Å": {"C2–C6": 1.53, "C6–C7": 1.54, "C6–C11": 1.54, "Ta1–N15": 2.0, "C6–N15": 1.48, "Ta1–N17": 1.92, "N17–H18": 1.3}, "bader_charge_e": 0.23, "bader_charges_e": {"Ta1": 2.07, "C2": 0.01, "C6": 0.36, "C7": 0.02, "C11": 0.03, "N15": -1.22, "N17": -1.34}, "work_function_eV": {"clean": 4.28, "with_it": 3.62}, "d_band_centre_of_the_bonded_atoms_when_clean_eV": 0.95, "largest_move_of_a_slab_atom_Å": 0.19, "wavenumbers_cm-1": "1262i 19i 32 36 90 104 120 175 190 233 263 283 294 318 338 367 408 439 454 567 581 677 766 895 904 916 932 954 1003 1014 1147 1187 1200 1313 1345 1349 1377 1423 1427 1431 1436 1449 1451 1460 2924 2929 2939 2991 2995 3002 3007 3011 3016 3326", "structure_Å": "Ta1 0.00 0.00 1.03; C2 2.08 0.97 3.58; H3 2.59 1.26 2.65; H4 1.96 -0.13 3.59; H5 2.73 1.25 4.42; C6 0.72 1.67 3.70; C7 0.91 3.19 3.62; H8 1.40 3.46 2.67; H9 1.54 3.55 4.45; H10 -0.05 3.71 3.67; C11 0.05 1.29 5.03; H12 0.66 1.62 5.88; H13 -0.94 1.77 5.11; H14 -0.09 0.20 5.09; N15 -0.14 1.25 2.58; H16 -1.02 1.78 2.59; N17 1.41 -1.30 0.86; H18 2.66 -1.49 0.54; Ta(s) -1.70 0.30 -1.27; Ta(s) 0.34 -2.41 -0.78; Ta(s) 0.27 2.92 -0.86; N(s) 0.40 0.88 -0.79; Ta(s) 2.54 0.18 -0.51; N(s) -1.26 -1.30 0.17"}}, "run_times": ["a search for a fragment's poses with the learned potential PET-MAD (114 atoms): 961 s on 16 vCPUs (Intel Xeon).", "a search for a step's saddles with the learned potential PET-MAD (114 atoms): 1,578 s on 16 vCPUs (Intel Xeon).", "rev-vdW-DF2 search for a saddle and its ends in our DFT code, with the learned potential PET-MAD choosing the steps, 2 runs (114 atoms): 1,719 to 3,774 s each on 16 vCPUs (AMD EPYC, Intel Xeon).", "rev-vdW-DF2 relaxation of a slab in our DFT code (96 atoms): 72 s on 16 vCPUs (AMD EPYC).", "rev-vdW-DF2 single point on a slab in our DFT code, with a search for lower electronic states, 2 runs (96 atoms): 88 to 674 s each on 16 vCPUs (AMD EPYC, Intel Xeon).", "r²SCAN+rVV10 single point on a slab in our DFT code, with a search for lower electronic states, 2 runs (96 to 114 atoms): 280 to 408 s each on 16 vCPUs (AMD EPYC).", "optB88-vdW single point on a slab in our DFT code, with a search for lower electronic states, 2 runs (96 to 114 atoms): 127 to 140 s each on 16 vCPUs (AMD EPYC, Intel Xeon).", "RPBE single point on a slab in our DFT code, with a search for lower electronic states, 2 runs (96 to 114 atoms): 73 to 103 s each on 16 vCPUs (AMD EPYC, Intel Xeon).", "searches for saddles and their ends with a learned potential, and not DFT (114 atoms): 38 s on one shared H100.", "a run of our DFT code that needed more memory (114 atoms): 915 s on 16 vCPUs (Intel Xeon).", "rev-vdW-DF2 single point on a slab in our DFT code, with a search for lower electronic states (114 atoms): 324 s on 32 vCPUs (AMD EPYC).", "rev-vdW-DF2 force constants of an adsorbate by finite differences in our DFT code, 3 runs (114 atoms): 995 to 1,701 s each on 16 vCPUs (AMD EPYC)."]}